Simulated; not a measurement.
{"formula": "Sr2(HF2)(PF6)F2", "space_group": "P-1", "property": "effective masses", "method": {"name": "r²SCAN without spin–orbit coupling or phonons, as the bare bands' conductivity masses, averaged over each edge's carriers at 300 K", "program": "The DFT code and BoltzTraP2 26.3.1", "known_error": "We have no test on bands as narrow as its holes', whose masses depend strongly on the functional, and whose real carriers often hop as small polarons, while in our tests the electrons' masses of 12 semiconductors were 8% off HSE06's."}, "notes": ["A carrier's mass is the harmonic mean over directions.", "The distance to the next band is the least at one k-point, among the states within 0.1 eV of the edge.", "Values are capped at 50 mₑ. A heavier mass is only rough, and the interpolation's noise can make it far too light.", "Coordinates of k are in the reciprocal axes of the conventional cell.", "The remaining notes are on the crystal's structure and ground state.", "The gap of a halide in r²SCAN is typically 25 to 35% too narrow, by our tests."], "caution": "The crystal's structure or ground state is in some doubt; see the notes after the results.", "values": {"electron_mass_mₑ": 0.63, "electron_masses_by_direction_mₑ": {"at 17° from [1−1−1]": 0.6, "at 14° from [1−11]": 0.62, "at 25° from [110]": 0.67}, "electron_density_of_states_mass_mₑ": 0.62, "effective_density_of_conduction_states_at_300_K_per_cm3": 1.2e+19, "conduction_bottom_at": "Γ", "distance_to_the_next_conduction_band_eV": 1.77, "hole_mass_mₑ": 11, "hole_masses_by_direction_mₑ": {"at 17° from the normal to the ac plane": 5.0, "at 17° from a": 14, "normal to the ab plane": "over 50"}, "hole_density_of_states_mass_mₑ": 14, "effective_density_of_valence_states_at_300_K_per_cm3": 1.3e+21, "valence_top_at": "zone-boundary point k = (0.5, 0.5, 0.5)", "distance_to_the_next_valence_band_eV": 0.02}, "structure": {"cell": {"a": 4.574, "b": 4.848, "c": 9.079, "alpha": 83.85, "beta": 69.22, "gamma": 77.27}, "sites": [["Sr", "2i", 0.3556, 0.568, 0.3234], ["P", "1a", 0, 0, 0], ["H", "1f", 0.5, 0, 0.5], ["F", "2i", 0.0938, -0.0222, 0.1573], ["F", "2i", 0.2103, 0.2396, 0.9269], ["F", "2i", 0.173, 0.5194, 0.6073], ["F", "2i", 0.3096, 0.7579, 0.922], ["F", "2i", 0.3974, 0.0398, 0.4003]], "relaxed_in": "r²SCAN", "starting_structure": "a calculated one from the Open Quantum Materials Database"}, "ground_state": {"method": "r²SCAN", "program": "dft", "energy_above_hull_meV_per_atom": 14, "magnetic_order": "none"}, "notes_on_the_results": {"notes": ["Holes, whose edge lies at the zone-boundary point k = (0.5, 0.5, 0.5): 5.02 mₑ at 17° from the normal to the ac plane, 13.9 at 17° from a and 2500 normal to the ab plane, with a harmonic mean of 11.0. Their density-of-states mass, with all bands and valleys, is 14.2 mₑ. At the edge's own wavevector, the next band lies 0.28 eV lower. Among the states within 0.1 eV of the edge, that vertical distance falls to about 0.02 eV.", "The remaining notes are on the crystal's structure and ground state.", "The crystal's relaxation moved far from the starting structure."]}, "run_times": {"this_property": ["r²SCAN single point with band energies, 5 runs (14 atoms, 60 k-points): from 6 s to 38 s (both of those: bands at 320 k-points) on 16 vCPUs, summing to 97 s.", "BoltzTraP2, band interpolation and Boltzmann transport (14 atoms, 5 bands, 665 irreducible k-points): 14 s on 4 vCPUs (AMD EPYC).", "Together these used 27 vCPU-minutes."]}}